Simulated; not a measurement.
{"formula": "FeNi3", "space_group": "P4/mmm", "property": "orbital make-up of the electronic states", "method": {"name": "r²SCAN, with Löwdin's projections of the states", "program": "our DFT code", "known_error": "In our tests on 61 crystals, our DFT code and VASP agreed within 0.05 eV on a centre and 1 point on a share nine times in ten, but another choice of orbitals often changes a share by 10 to 60% of itself, and typically moves a centre by 0.1 eV, or by 0.3 for an early metal's d and 0.7 for a metal's p."}, "notes": ["Our DFT code projects the states on free atoms' orbitals, made orthogonal by Löwdin's method, and our own script averages over energy, so counts and shares are approximate.", "A shell's centre is the mean energy of the middle 80% of its filled states, over all its element's atoms, and its marks are the means around their 10% and 90% points. Its count includes its share of the bonds, so a formally empty shell has one too.", "Energies are from the Fermi level, and states are counted down to −12 eV. A shell may have gaps between its marks, so its centre is a mean and needn't be a level. Weight in a distant band can pull a mark far out, and the centre too.", "Densities of states are of both spins, and are converged to about 5%, except beside narrow peaks and in dips. Those at the Fermi level are averaged over about 0.1 eV, so beside a steep edge they take in its tail.", "The rest of the states lies in shells that aren't named, such as most elements' outer s, or in no orbital, as between the atoms. Most metals' empty p shells aren't projected on, so their neighbours' counts and shares take in part of that weight.", "The remaining notes are on the crystal's structure and ground state.", "r²SCAN puts the magnetic metals Cr, Fe and Co too low in energy beside many of their compounds, so one that has been made can seem unstable, most of all where that element is among its competing phases.", "r²SCAN can give a metal moments that are too large, or that the real one lacks, and can choose the wrong order."], "values": {"filled_shells": {"Fe 3d": {"electrons_per_atom": 6.7, "centre_eV": -3.09, "lower_mark_eV": -5.2, "upper_mark_eV": -1.0}, "Ni 3d": {"electrons_per_atom": 8.8, "centre_eV": -2.34, "lower_mark_eV": -4.3, "upper_mark_eV": -0.8}}, "states_at_the_fermi_level_per_eV_per_atom": 1.15, "mean_states_per_eV_per_atom_in_ranges_from_the_fermi_level": {"−1.5 to 0 eV": 1.54, "−0.3 to 0 eV": 0.91, "0 to 0.3 eV": 0.91, "0 to 1.5 eV": 0.72}, "shares_at_the_fermi_level_percent": {"Ni 3d": 80, "Fe 3d": 12, "the rest": 9}, "states_at_the_fermi_level_per_eV_per_atom_of_its_element": {"Fe 3d": 0.53, "Ni 3d": 1.23}}, "structure": {"cell": {"a": 2.48, "c": 7.052}, "sites": [["Fe", "1a", 0, 0, 0], ["Ni", "1b", 0, 0, 0.5], ["Ni", "2h", 0.5, 0.5, 0.2544]], "relaxed_in": "r²SCAN", "starting_structure": "a calculated one from the Alexandria database"}, "ground_state": {"method": "r²SCAN", "program": "our DFT code", "energy_above_hull_meV_per_atom": 86, "magnetic_order": "ferromagnetic"}, "notes_on_the_results": {"notes": ["Within 1.5 eV of the Fermi level the density of states, per eV and atom and averaged over about 0.1 eV, is highest (2.85) at −1.20 eV. Within 1.5 eV of the Fermi level it is lowest (0.51) at +1.40 eV.", "The remaining notes are on the crystal's structure and ground state.", "The crystal lies 86 meV per atom above another structure of this formula, a measured one (COD 9013941) in space group Pm-3m."]}, "run_times": {"this_property": ["Our DFT code, r²SCAN single point with density of states (4 atoms, 980 k-points, 6,760-point k-mesh for the density of states, spin-polarised): 62 s on 4 vCPUs (AMD EPYC)."]}}